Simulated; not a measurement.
{"formula": "CaLa2Pd3", "space_group": "P4/mmm", "property": "Bader charges", "method": {"name": "r²SCAN, with Bader's analysis of the density", "program": "our DFT code", "known_error": "In our tests on over 100 crystals, our DFT code's and VASP's mean charges of an element differed by 0.01 e in the median, and by about 0.3 e at most, in perchlorates, where our DFT code's match a calculation with all the electrons."}, "notes": ["Sites are numbered by element in the order of the structure's list, and are given only where an element's atoms differ by 0.05 e or more.", "A Bader charge is not an oxidation state: in a salt it's usually smaller, and in an alloy it also counts how the atoms share the space.", "Our own script averages the atoms' charges, and gives any maximum of the density on a bond between two like atoms of a non-metal or metalloid to those atoms.", "Electrons between the atoms, as in an electride, count as an atom's unless the density has a maximum there."], "structure": {"cell": {"a": 3.627, "c": 10.854}, "sites": [["Ca", "1a", 0, 0, 0], ["La", "2g", 0, 0, 0.3279], ["Pd", "1d", 0.5, 0.5, 0.5], ["Pd", "2h", 0.5, 0.5, 0.1685]], "relaxed_in": "r²SCAN", "starting_structure": "a calculated one from the Alexandria database"}, "values": {"mean_charges_e": {"Ca": 1.35, "La": 1.39, "Pd": -1.38}, "charges_of_unlike_sites_e": {"Pd1": -1.32, "Pd2": -1.4}, "mean_basin_volumes_Å3": {"Ca": 14.4, "La": 21.8, "Pd": 28.3}}, "ground_state": {"method": "r²SCAN", "program": "our DFT code", "energy_above_hull_meV_per_atom": 58, "magnetic_order": "none"}, "run_times": {"this_property": ["Our DFT code, r²SCAN single point with Bader charges (6 atoms, 588 k-points): 18 s on 4 vCPUs (AMD EPYC)."]}}